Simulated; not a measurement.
{"formula": "Mg2In3VS8", "space_group": "R-3m", "property": "magnetic ground state among collinear orders", "method": {"name": "r²SCAN", "program": "dft", "known_error": "On insulators without a U in our tests, it told rightly whether a magnet has a net moment or is an antiferromagnet in 124 of 135, missed measured ordered moments by 0.4 μB on average, and gave an order to 9 of 22 that really have none. Its competing phases and elements may have used one too. Put on one zero, their energies agreed within 0.13 meV per atom in nine of ten, but about one magnetic run in fifty ended in another state."}, "notes": ["The moments are spins alone, and a site's is that within a sphere whose radius is about 0.4 of its atom's shortest bond."], "caution": "Some of these results are doubtful; see the notes after them.", "values": {"magnetic_order": "antiferromagnetic", "kind_of_order_is_decided_in_this_method": true, "net_moment_μB_per_formula_unit": 0.0, "site_moments_μB": {"V": [1.76, -1.76]}, "list_of_orders_from_another_structure_or_filling": [{"order": "the ground state's order (spins opposed in 2/3 of the V–V pairs at 7.53 Å)", "energy_meV_per_magnetic_atom": -157}, {"order": "spins opposed in 1/3 of the V–V pairs at 7.53 Å", "energy_meV_per_magnetic_atom": -148}, {"order": "parallel spins", "energy_meV_per_magnetic_atom": 0}, {"order": "spins opposed in all of the V–V pairs at 7.53 Å", "energy_meV_per_magnetic_atom": 4.2}]}, "structure": {"cell": {"a": 7.566, "c": 18.407}, "sites": [["Mg", "6c", 0, 0, 0.3755], ["In", "9d", 0.5, 0, 0.5], ["V", "3a", 0, 0, 0], ["S", "6c", 0, 0, 0.2428], ["S", "18h", 0.1528, 0.8472, 0.0807]], "relaxed_in": "r²SCAN", "starting_structure": "a calculated one from the Alexandria database"}, "ground_state": {"method": "r²SCAN", "program": "dft", "energy_above_hull_meV_per_atom": 30}, "notes_on_the_results": {"notes": ["By their coarse meshes of k-points, the list's energies can be several meV off.", "Spins are opposed in 2/3 of the V–V pairs at 7.53 Å and in 2/3 at 7.57 Å. The spins form alternating (012) layers, 5.3 Å apart. With its spins parallel, the net moment is 2.00 μB per formula unit, which counts the spin outside the spheres too.", "This is the lowest state found from seven collinear starts. The list's distances and energies, per V, are from rougher runs with fewer k-points, on the structure to which parallel spins first relaxed. With the two compared states relaxed and with the full k-points, this state lies 3.2 meV per V below parallel spins. The list leaves out the state without moments, which lies at +1164. In the list, the states at 0 and +4.2 are metals.", "Parallel spins gain 159 meV per V on leaving the crystal's symmetry, under which the electrons share a degenerate level's orbitals equally. That comes from filling some of those orbitals rather than others, together with the distortion, and mostly from the filling if the atoms hardly move. The comparison of the orders allows for it.", "In its magnetic order, a distortion strains the crystal by up to 0.4% and shifts atoms by up to 0.02 Å, which is averaged out in the structure that is given. Before that averaging, V has 6 S (4 at 2.48 and 2 at 2.51 Å).", "The list is from before parallel spins gained 159 meV per V, so its differences hold much of that gain, and aren't couplings of the spins.", "Without a U, the gap in r²SCAN of a compound with moments on an open d shell can be several times too narrow."]}}